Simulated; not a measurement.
{"formula": "La6CoIrSn2", "space_group": "C2/m", "property": "magnetic ground state among collinear orders", "method": {"name": "r²SCAN", "program": "dft", "known_error": "On metals of V to Ni other than oxides and halides in our tests, it told rightly whether a magnet has a net moment or is an antiferromagnet in 82 of 96, made strong magnets' net moments 14% too large on average, and gave moments to 13 of 22 that have no magnetic order. Its competing phases and elements may have used any of our builds. Put on one zero, their energies agreed within 0.13 meV per atom in nine of ten, but about one magnetic run in fifty ended in another state."}, "notes": ["The values leave out spin–orbit coupling.", "r²SCAN puts the magnetic metals Cr, Fe and Co too low in energy beside many of their compounds, so one that has been made can seem unstable, most of all where that element is among its competing phases."], "values": {"magnetic_order": "none", "kind_of_order_is_decided_in_this_method": true, "net_moment_μB_per_formula_unit": 0.0}, "structure": {"cell": {"a": 13.248, "b": 7.485, "c": 7.643, "beta": 122.34}, "sites": [["La", "4i", 0.2551, 0, 0.3268], ["La", "8j", 0.0391, 0.241, 0.8019], ["Co", "2a", 0, 0, 0], ["Ir", "2d", 0, 0.5, 0.5], ["Sn", "4i", 0.2581, 0, 0.7695]], "relaxed_in": "r²SCAN", "starting_structure": "a calculated one from the Alexandria database"}, "ground_state": {"method": "r²SCAN", "program": "dft", "energy_above_hull_meV_per_atom": 106}, "notes_on_the_results": {"notes": ["The crystal's relaxation began in space group P-1 with 10 atoms in the primitive cell, and ended within 0.03 Å of the higher symmetry of space group C2/m.", "No lower state came from starting with parallel or opposed spins."]}}